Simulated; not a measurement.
{"formula": "Y2Hf2O5Se2", "space_group": "I4/mmm", "property": "point defect", "of": {"defect": "Se vacancy"}, "method": {"name": "r²SCAN supercell at one k-point, searched from several starting structures in PBEsol, corrected for its size, and set against HSE06's band edges", "program": "VASP 6.6.1, with our DFT code for the band edges and the permittivity, and pydefect 0.10.1 for the correction", "known_error": "Seven anion vacancies' levels were 0.6 eV from measured ones on average; formation energies were 0.5 eV off for Schottky and Frenkel pairs, nearly all in halides, and a like calculation of neutral oxygen vacancies was 0.8 eV off."}, "notes": ["Charges from +2 to 0 were calculated, in a supercell of 99 atoms whose images lie 11.8 Å apart. There, at one mean-value k-point, away from Γ, VASP relaxed five defect structures with PBEsol, and then, with r²SCAN, the best at each charge that the defect held. A relaxation stops, often at its first step in the second functional, once it is predicted to gain under 4 meV more in the first or 8 meV in the second, and that gain is counted. One that runs out of steps may have up to 50 meV left. The size correction (after Kumagai and Oba) uses a static permittivity of 13.2 to 16.7 by axis.", "The remaining notes are on the crystal's structure and ground state.", "The gap in r²SCAN is typically 20 to 30% too narrow, by our tests.", "With spin–orbit coupling a gap in r²SCAN is usually too narrow, so it needn't be nearer the real one than the gap without."], "caution": "Some of these results are doubtful; see the notes after them.", "structure": {"cell": {"a": 3.944, "c": 24.362}, "sites": [["Y", "4e", 0, 0, 0.3343], ["Hf", "4e", 0, 0, 0.0796], ["O", "2a", 0, 0, 0], ["O", "8g", 0, 0.5, 0.1031], ["Se", "4e", 0, 0, 0.2065]], "relaxed_in": "r²SCAN", "starting_structure": "a calculated one, made by putting other elements into a structure from the Materials Project or the Crystallography Open Database and relaxing it with the learned potential PET-OMat"}, "values": {"host_band_gap_eV": 3.1, "stable_charges": [2, 1, 0], "further_charges_may_be_stable": true, "transition_levels": [{"charges": "+2/+1", "above_valence_band_eV": 1.48, "below_conduction_band_eV": 1.62}, {"charges": "+1/0", "above_valence_band_eV": 2.11, "below_conduction_band_eV": 0.99}], "formation_energy_with_fermi_level_at_valence_band_top_eV": {"+2": -1.87, "+1": -0.4, "0": 1.71}, "formation_energy_with_fermi_level_in_mid_gap_eV": 1.15, "growth_for_these_energies": {"favours_the_defect": "most", "chemical_potentials_from_elements_at_0_K_eV": {"Se": -2.5}, "in_equilibrium_with": ["the phases into which the crystal would decompose, in its place", "solid Y₂Se₃ from the Materials Project", "solid Y₃Se₄ (structure by analogy)"]}, "opposite_growth": {"chemical_potentials_from_elements_at_0_K_eV": {"Se": 0.0}, "in_equilibrium_with": ["the phases into which the crystal would decompose, in its place", "elemental Se"], "adds_to_formation_energy_eV": 2.5}, "unpaired_electrons": {"+2": 0, "+1": 1, "0": 0}, "capture_of_a_carrier": {"charge_before": 2, "captures": "electron", "zero_phonon_line_eV": 1.62, "relaxation_energy_eV": 0.6, "mean_phonon_energy_meV": 42, "huang_rhys_factor": 14.1, "classical_barrier_to_nonradiative_capture_eV": 0.44, "emission_peak_if_radiative_eV": 1.03, "emission_width_at_300_K_eV": 0.46}}, "ground_state": {"method": "r²SCAN", "program": "our DFT code", "energy_above_hull_meV_per_atom": 35, "magnetic_order": "none"}, "notes_on_the_results": {"notes": ["Aligned by the mean electrostatic potential, HSE06's valence-band top lies 0.28 eV below r²SCAN's, and its conduction-band bottom 0.23 eV above r²SCAN's, whose gap is 2.60 eV with the supercell's settings. These values leave out spin–orbit coupling, which narrows the ground state's gap by 0.14 eV. Unless it is said below, a deep level stays put while those edges move, so its depth changes by that edge's shift.", "At a charge of +2, its 5 nearest Y (at first 2.96 to 3.12 Å away) move about 0.15 Å outwards, its nearest Hf (at first 3.09 Å away) moves by under 0.05 Å on average, its 4 nearest O (at first 3.20 Å away) move about 0.15 Å inwards, and its 4 nearest Se (at first 3.50 Å away) move about 0.15 Å inwards. At a charge of +1, with one unpaired electron and 69% of the atoms' spin on four Y and one Hf, its 5 nearest Y (at first 2.96 to 3.12 Å away) move about 0.05 Å outwards, its nearest Hf (at first 3.09 Å away) moves by under 0.05 Å on average, its 4 nearest O (at first 3.20 Å away) move about 0.05 Å inwards, and its 4 nearest Se (at first 3.50 Å away) move about 0.1 Å inwards. At a charge of 0, its 5 nearest Y (at first 2.96 to 3.12 Å away) move by under 0.05 Å on average, its nearest Hf (at first 3.09 Å away) moves about 0.05 Å inwards, its 4 nearest O (at first 3.20 Å away) move by under 0.05 Å on average, and its 4 nearest Se (at first 3.50 Å away) move about 0.05 Å inwards.", "These energies put the crystal 35 meV per atom above its competing phases of other formulas, so it is taken as level with them, which narrows the chemical potentials' range or fixes them.", "At a charge of +2 the defect can capture an electron from the conduction-band bottom, which frees 1.62 eV. The atoms then move, by 2.5 amu^½ Å in mass-weighted distance, and give 0.60 eV to phonons, so the emission peaks at 1.03 eV. Of that relaxation, 0.20 eV is the correction for the cell's size, mostly for the ions' polarisation beyond it. The motion and its forces are only those within the cell. By the forces that set off that motion, the phonons' mean energy is 42 meV, and so the Huang–Rhys factor is 14. That makes the band 0.37 eV wide at half its height in the cold, and 0.46 eV at 300 K. The two states' parabolas cross 0.44 eV up, which is the classical barrier to capture without light. Any error in HSE06's gap passes into these energies. Stiff modes rule the phonons' mean energy, so the Huang–Rhys factor is a lower bound. In our tests in GaN, this method's emission peaks were 0.15 to 0.9 eV too low.", "No run was made at a negative charge, since the search stops where PBEsol shows no level of the defect's own for more electrons, so such a state isn't ruled out.", "O₂ is taken as no richer than at 1000 K and 1 bar, and all else is at 0 K. With the Fermi level less than 0.94 eV above the valence-band top its energy is below zero, so it would form until it had pushed the Fermi level back.", "HSE06 often makes so wide a gap too narrow, by a few tenths of an eV or, in the widest, by over 2 eV, so levels may lie further from one edge or both than is given, and one just inside the true gap may be missed. The edges' error also passes into the formation energies of charged states, and of those with a shallow or localised carrier."]}, "run_times": {"this_property": ["Our DFT code, HSE06 single point (11 atoms, 49 k-points): 27 s on 16 vCPUs (AMD EPYC).", "Our DFT code, r²SCAN single point with band energies (11 atoms, 144 k-points, bands at 4 k-points): 10 s on 4 vCPUs (AMD EPYC).", "Our DFT code, r²SCAN DFPT Γ-point phonons, permittivity and Born charges with their ground state (11 atoms, 100 k-points, further k-points of its own for the field's response): 35 s on 16 vCPUs (AMD EPYC).", "pydefect, finite-size charge corrections, 7 runs: 2 to 3 s each on 4 vCPUs, summing to 16 s.", "Its runs, timed or not, include those on the perfect crystal, and any on an element, but not those behind its hull of competing phases."]}}